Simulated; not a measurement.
{"formula": "MgPd2Cu2", "space_group": "C2/m", "property": "optical response and colour of a metal", "method": {"name": "r²SCAN", "program": "dft", "known_error": "In our tests on 21 metals, its reflectance near 633 nm missed the measured one by 4 percentage points in the median, but by 19 to 28 in copper, TiN and AuAl₂, and in an earlier test by 38 in VN."}, "notes": ["The spectrum is that of independent particles, without local fields or spin–orbit coupling. The free electrons' damping isn't calculated, but taken as 0.1 eV. The transitions between bands are smeared by 0.1 eV, and their lifetimes, which would smooth peaks and dips, are left out.", "A reflectance is a flat surface's at normal incidence, and the colour is that of its mirror reflection in daylight. They and ε are means over polarisations. The film is free-standing and has that mean ε, and the sunlight is AM1.5G. The sphere is far smaller than the wavelength, and a value for a range is a mean over photon energy.", "r²SCAN puts the filled d bands of Cu too high, so any transitions from them begin too low, in a true metal by some tenths of an eV.", "The lowest plasmon is taken as the first energy at which ε₁ rises through zero with an ε₂ under 2, or under 5 if that zero is sharp."], "structure": {"cell": {"a": 8.312, "b": 3.902, "c": 5.936, "beta": 133.68}, "sites": [["Mg", "2a", 0, 0, 0], ["Pd", "4i", 0.4149, 0, 0.2073], ["Cu", "4i", 0.1901, 0, 0.5974]], "relaxed_in": "r²SCAN", "starting_structure": "a calculated one from the Alexandria database"}, "values": {"unscreened_plasma_energy_of_free_electrons_eV": 6.59, "least_unscreened_plasma_energy_over_polarisations_eV": 6.44, "polarisation_of_plasmon_and_onset": "none, as they are those of the mean ε", "lowest_plasmon_eV": null, "interband_onset_eV": null, "reflectance_percent": {"450 nm": 53, "550 nm": 58, "633 nm": 60, "650 nm": 61}, "permittivity_at_633_nm": {"ε1": -7.1, "ε2": 14}, "interband_ε2": {"0.5 eV": 56, "0.75 eV": 22, "1 eV": 12, "1.25 eV": 13, "1.5 eV": 13, "2 eV": 13, "3 eV": 9.0, "5 eV": 5.6}, "plasmonic_quality_−ε1/ε2_at_633_nm": 0.51, "colour_CIELAB": {"L*": 81, "a*": 0, "b*": 4, "C*": 4}, "sunlight_absorbed_by_an_opaque_piece_percent": 31, "daylight_through_a_10_nm_film_percent": 32, "width_of_hyperbolic_range_eV": 0.0, "absorption_of_a_small_sphere_in_water_um2_per_um3": {"400 to 700 nm": 23, "700 to 1350 nm": 5.6}, "mean_interband_ε2_from_800_to_2500_nm": 20}, "ground_state": {"method": "r²SCAN", "program": "dft", "energy_above_hull_meV_per_atom": 84, "magnetic_order": "none"}, "notes_on_the_results": {"notes": ["The free electrons' plasma energy is 6.59 eV (6.7 at 17° from a, 6.6 at 27° from c and 6.4 along b). The mean ε₁ first rises through zero at 7.59 eV, but with an ε₂ of 2.7 that is too damped to count as a plasmon. With such a loss a zero counts only if its width is under a fifth of its energy, and this one's width is more than that energy. The mean ε has no plasmon up to 24 eV.", "The mean ε₂ of the transitions between bands is already over 1 at 0.3 eV, the lowest energy that is looked at, so no onset is given.", "At 633 nm, depending on the polarisation, the reflectance runs from 57 to 62%, a contrast of 6 points by the unrounded values.", "The absorption of a small sphere of it in water has no strong, clear peak between 0.5 and 5 eV, but rises to 83 μm² per μm³ by 5 eV. The sphere's plasmon needs ε₁ near −3.5 and a small ε₂.", "From 7.16 eV to 7.75 eV, ε₁ is negative for one polarisation and positive for another. But to count as hyperbolic it has to be larger in size than ε₂ in both, and no such range is 0.05 eV wide. Within that stretch it comes nearest at 7.64 eV, where ε is −0.09 + 2.6i nearly perpendicular to the ab plane and 0.08 + 2.5i at 7° from a."]}, "run_times": {"this_property": ["r²SCAN single point with independent-particle optics (5 atoms, 864 k-points, 432-point k-mesh for the optics, 77 bands, k·p interpolation between the k-points): 1.9 min on 4 vCPUs (AMD EPYC)."]}}